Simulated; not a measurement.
{"formula": "SrAu2O4", "space_group": "I4_1/a", "property": "shifts of the vibrations at Γ with pressure", "method": {"name": "harmonic modes at Γ, from force constants by perturbation theory in r²SCAN, in cells with 2% less and more volume, with the shape and atoms relaxed", "program": "The DFT code, with our own scripts for the modes and their slopes", "known_error": "In our tests on 14 insulators without moments, half of 62 measured slopes, all under 10 cm⁻¹ per GPa, were met within 0.4, and nine in ten within 1.1."}, "notes": ["A Grüneisen parameter is −d ln ν/d ln V, and a slope is that times the frequency over the bulk modulus, both at zero pressure and 0 K.", "In our tests, two codes' Grüneisen parameters differed by up to 0.15 for lines above 170 cm⁻¹, and mostly by up to 0.4 for those from 90 to 150, and none under 90 was compared. For a line near 90 cm⁻¹ that pressure softens fast, they were −5.9 and −4.4.", "Polar modes are taken at their transverse frequencies.", "The values leave out spin–orbit coupling.", "The remaining notes are on the crystal's structure and ground state.", "In our tests on compounds of Rh, Ir, Pd, Pt or Au with oxygen or a halogen, the gap in r²SCAN was typically 30 to 50% narrower than HSE06's, which may itself be too wide.", "With spin–orbit coupling a gap in r²SCAN is usually too narrow, so it needn't be nearer the real one than the gap without."], "values": {"highest_mode_slope_cm-1_per_GPa": 3.6, "highest_mode_gruneisen_parameter": 0.6, "least_gruneisen_parameter_of_modes_from_50_cm-1": 0.4, "modes": [{"frequency_cm-1": 104, "symmetry": "Bu", "allowed_in": "neither Raman nor infrared", "gruneisen_parameter": 0.6, "slope_cm-1_per_GPa": 0.6, "kinetic_energy_and_motion": "Au 90%"}, {"frequency_cm-1": 107, "symmetry": "Au", "allowed_in": "infrared", "gruneisen_parameter": 1.7, "slope_cm-1_per_GPa": 1.7, "kinetic_energy_and_motion": "Au 65%, Sr 32%"}, {"frequency_cm-1": 120, "symmetry": "Eu", "allowed_in": "infrared", "gruneisen_parameter": 0.4, "slope_cm-1_per_GPa": 0.4, "kinetic_energy_and_motion": "Au 87%"}, {"frequency_cm-1": 128, "symmetry": "Bu", "allowed_in": "neither Raman nor infrared", "gruneisen_parameter": 1.2, "slope_cm-1_per_GPa": 1.5, "kinetic_energy_and_motion": "Au 95%"}, {"frequency_cm-1": 129, "symmetry": "Eu", "allowed_in": "infrared", "gruneisen_parameter": 1.8, "slope_cm-1_per_GPa": 2.2, "kinetic_energy_and_motion": "Sr 63%, Au 34%"}, {"frequency_cm-1": 130, "symmetry": "Au", "allowed_in": "infrared", "gruneisen_parameter": 2.7, "slope_cm-1_per_GPa": 3.4, "kinetic_energy_and_motion": "Sr 51%, Au 48%"}, {"frequency_cm-1": 142, "symmetry": "Eg", "allowed_in": "Raman", "gruneisen_parameter": 1.5, "slope_cm-1_per_GPa": 2.0, "kinetic_energy_and_motion": "Sr 96%"}, {"frequency_cm-1": 143, "symmetry": "Bg", "allowed_in": "Raman", "gruneisen_parameter": 2.5, "slope_cm-1_per_GPa": 3.4, "kinetic_energy_and_motion": "Sr 100%"}, {"frequency_cm-1": 145, "symmetry": "Au", "allowed_in": "infrared", "gruneisen_parameter": 0.9, "slope_cm-1_per_GPa": 1.2, "kinetic_energy_and_motion": "Au 88%"}, {"frequency_cm-1": 192, "symmetry": "Eu", "allowed_in": "infrared", "gruneisen_parameter": 0.77, "slope_cm-1_per_GPa": 1.4, "kinetic_energy_and_motion": "Au 84%"}, {"frequency_cm-1": 220, "symmetry": "Ag", "allowed_in": "Raman", "gruneisen_parameter": 2.33, "slope_cm-1_per_GPa": 4.9, "kinetic_energy_and_motion": "O 100%"}, {"frequency_cm-1": 237, "symmetry": "Bu", "allowed_in": "neither Raman nor infrared", "gruneisen_parameter": 0.56, "slope_cm-1_per_GPa": 1.2, "kinetic_energy_and_motion": "Au 99%"}, {"frequency_cm-1": 256, "symmetry": "Eg", "allowed_in": "Raman", "gruneisen_parameter": 1.91, "slope_cm-1_per_GPa": 4.7, "kinetic_energy_and_motion": "O 97%"}, {"frequency_cm-1": 282, "symmetry": "Bg", "allowed_in": "Raman", "gruneisen_parameter": 1.44, "slope_cm-1_per_GPa": 3.9, "kinetic_energy_and_motion": "O 100%"}, {"frequency_cm-1": 336, "symmetry": "Eu", "allowed_in": "infrared", "gruneisen_parameter": 1.14, "slope_cm-1_per_GPa": 3.7, "kinetic_energy_and_motion": "O 95%"}, {"frequency_cm-1": 345, "symmetry": "Au", "allowed_in": "infrared", "gruneisen_parameter": 1.13, "slope_cm-1_per_GPa": 3.7, "kinetic_energy_and_motion": "O 95%"}, {"frequency_cm-1": 368, "symmetry": "Bu", "allowed_in": "neither Raman nor infrared", "gruneisen_parameter": 1.12, "slope_cm-1_per_GPa": 3.9, "kinetic_energy_and_motion": "O 95%"}, {"frequency_cm-1": 459, "symmetry": "Bg", "allowed_in": "Raman", "gruneisen_parameter": 1.09, "slope_cm-1_per_GPa": 4.8, "kinetic_energy_and_motion": "O 100%; stretches Au–O"}, {"frequency_cm-1": 464, "symmetry": "Eg", "allowed_in": "Raman", "gruneisen_parameter": 1.0, "slope_cm-1_per_GPa": 4.4, "kinetic_energy_and_motion": "O 100%; stretches Au–O"}, {"frequency_cm-1": 492, "symmetry": "Ag", "allowed_in": "Raman", "gruneisen_parameter": 0.95, "slope_cm-1_per_GPa": 4.5, "kinetic_energy_and_motion": "O 100%; stretches Au–O"}, {"frequency_cm-1": 532, "symmetry": "Bu", "allowed_in": "neither Raman nor infrared", "gruneisen_parameter": 0.78, "slope_cm-1_per_GPa": 4.0, "kinetic_energy_and_motion": "O 95%; stretches Au–O"}, {"frequency_cm-1": 544, "symmetry": "Eu", "allowed_in": "infrared", "gruneisen_parameter": 0.67, "slope_cm-1_per_GPa": 3.5, "kinetic_energy_and_motion": "O 90%; stretches Au–O"}, {"frequency_cm-1": 566, "symmetry": "Au", "allowed_in": "infrared", "gruneisen_parameter": 0.71, "slope_cm-1_per_GPa": 3.8, "kinetic_energy_and_motion": "O 88%; stretches Au–O"}, {"frequency_cm-1": 593, "symmetry": "Ag", "allowed_in": "Raman", "gruneisen_parameter": 0.67, "slope_cm-1_per_GPa": 3.8, "kinetic_energy_and_motion": "O 100%; stretches Au–O"}, {"frequency_cm-1": 604, "symmetry": "Eg", "allowed_in": "Raman", "gruneisen_parameter": 0.6, "slope_cm-1_per_GPa": 3.5, "kinetic_energy_and_motion": "O 100%; stretches Au–O"}, {"frequency_cm-1": 608, "symmetry": "Au", "allowed_in": "infrared", "gruneisen_parameter": 0.71, "slope_cm-1_per_GPa": 4.1, "kinetic_energy_and_motion": "O 90%; stretches Au–O"}, {"frequency_cm-1": 612, "symmetry": "Eu", "allowed_in": "infrared", "gruneisen_parameter": 0.65, "slope_cm-1_per_GPa": 3.8, "kinetic_energy_and_motion": "O 91%; stretches Au–O"}, {"frequency_cm-1": 619, "symmetry": "Bu", "allowed_in": "neither Raman nor infrared", "gruneisen_parameter": 0.62, "slope_cm-1_per_GPa": 3.6, "kinetic_energy_and_motion": "O 94%; stretches Au–O"}, {"frequency_cm-1": 624, "symmetry": "Bg", "allowed_in": "Raman", "gruneisen_parameter": 0.6, "slope_cm-1_per_GPa": 3.6, "kinetic_energy_and_motion": "O 100%; stretches Au–O"}], "bulk_modulus_GPa": 105, "percent_change_of_axes_for_1_percent_of_volume": {"a": 0.44, "c": 0.13}}, "structure": {"origin_choice": 2, "cell": {"a": 6.213, "c": 10.188}, "sites": [["Sr", "4a", 0, 0.25, 0.125], ["Au", "8d", 0, 0, 0.5], ["O", "16f", 0.151, 0.4692, 0.3268]], "relaxed_in": "r²SCAN", "starting_structure": "a measured one from the Crystallography Open Database"}, "ground_state": {"method": "r²SCAN", "program": "dft", "energy_above_hull_meV_per_atom": 0, "magnetic_order": "none"}, "notes_on_the_results": {"notes": ["A separate calculation of its harmonic spectrum, by frozen waves, found no imaginary mode at its own wavevectors."]}, "run_times": {"this_property": ["r²SCAN relaxation in a fixed cell, 5 runs (14 atoms, 200 k-points): from 7 s (1 step) to 9 s (3 steps) on 16 vCPUs (AMD EPYC), summing to 40 s.", "r²SCAN DFPT Γ-point phonons with their ground state, 3 runs (14 atoms, 75 k-points): 15 to 43 s each on 16 vCPUs, summing to 96 s.", "Together these used 36 vCPU-minutes."]}}